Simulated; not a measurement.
{"formula": "Ir2MnGa", "space_group": "Fm-3m", "property": "phonon-limited electrical resistivity", "method": {"name": "Harmonic phonons and their coupling to each spin's electrons by linear response in PBEsol, without spin–orbit coupling, and then the Boltzmann equation with the spins held in the ground state's order, whose result our own script scales to the converged plasma energies", "program": "dft", "known_error": "It leaves out magnons and disorder of the spins, and in our tests it gave 0.24 to 0.79 times the measured resistivities of seven magnets that are ordered at 300 K, and Fe's current a polarisation of 21%, against 77% measured in a film (arXiv:2412.20531)."}, "notes": ["The mesh of phonons stands for a supercell 12 Å wide.", "The resistivity that is given without an axis is the inverse of the conductivity's mean over directions, any mean free path is a mean too, and each plasma energy a root mean square.", "Magnons and disorder of the spins are left out. They add to the resistivity and mix the two spins' currents, the more so the nearer the ordering temperature is, which isn't calculated here. Spin–orbit coupling, which mixes the spins, is left out too, and may matter with Ir.", "A magnet's phonons are interpolated plainly, with no correction from the mesh for the Fermi surface, which can put λ a fifth or more off.", "These numbers are for spins that are held in order, which can itself make directions differ. If the real crystal orders only below 300 K, or not at all, then at 300 K its current isn't polarised, and any disordered moments may scatter more than the phonons do.", "It's in PBEsol since we don't run r²SCAN's linear response on magnets.", "The remaining notes are on the crystal's structure and ground state.", "r²SCAN can give a metal moments that are too large, or that the real one lacks, and can choose the wrong order."], "caution": "Some of these results are doubtful; see the notes after them.", "structure": {"cell": {"a": 6.053}, "sites": [["Ir", "8c", 0.25, 0.25, 0.25], ["Mn", "4a", 0, 0, 0], ["Ga", "4b", 0.5, 0.5, 0.5]], "relaxed_in": "r²SCAN", "starting_structure": "a calculated one from the Materials Cloud three-dimensional crystals database, as copied in the data set Massive Atomic Diversity"}, "values": {"resistivity_300K_microohm_cm": 29, "principal_resistivity_300K_microohm_cm": [27, 27, 35], "current_weighted_mean_free_path_300K_nm": 5.2, "size_of_the_currents_spin_polarisation_percent": 0, "carriers_by_spin": {"each": {"plasma_energy_eV": 2.7, "states_at_fermi_level_per_eV_per_atom": 0.27, "electron_phonon_coupling_lambda": 0.38, "transport_electron_phonon_coupling": 0.36}}}, "ground_state": {"method": "r²SCAN", "program": "dft", "energy_above_hull_meV_per_atom": 0, "magnetic_order": "antiferromagnetic"}, "notes_on_the_results": {"notes": ["The values aren't for the structure given, but for the one to which it relaxes again in PBEsol, where its volume is 2.1% smaller. The moments within its atoms' spheres are 11% below the ground state's.", "The two spins conduct alike along every direction, so the current isn't polarised.", "Any mean free path isn't scaled to the converged plasma energies, and its convergence wasn't checked. With an eighth of the points on the mesh for the Fermi surface, the resistivity differs by up to 5%. For any spin that carries much of the current, the full mesh's density of states is within 3% of the converged one. The phonons' own mesh wasn't refined. At q = (0.25, 0.25, 0.75) and q = (0.25, 0.25, −0.25) in the reciprocal axes of the cell that is given, where a distortion would double the magnetic cell, the phonons are merely interpolated, so an instability there could be missed.", "The remaining notes are on the crystal's structure and ground state.", "In its magnetic order, a distortion shifts atoms by up to 0.01 Å, which is averaged out in the structure that is given."]}, "run_times": {"this_property": ["PBEsol single point, 2 runs (8 atoms, spin-polarised): 6 s (108 k-points) and 16 s (864 k-points) on 4 vCPUs (AMD EPYC).", "PBEsol relaxation (8 atoms, 392 k-points, spin-polarised, 5 steps): 6 s on 16 vCPUs (AMD EPYC).", "PBEsol DFPT electron–phonon coupling with its ground state and Boltzmann resistivity (8 atoms, 432 k-points, 16-point q-mesh, 8,192-point fine k- and q-mesh, spin-polarised): 51 min on 60 vCPUs (Intel Xeon).", "Together these used 51 vCPU-hours."]}}